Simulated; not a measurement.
{"formula": "RuTe2", "space_group": "Pnnm", "property": "point defect", "of": {"defect": "interstitial H"}, "method": {"name": "r²SCAN supercell at one k-point, searched from several starting structures in PBEsol, corrected for its size, and set against HSE06's band edges", "program": "VASP 6.6.1, with our DFT code for the band edges and the permittivity, and pydefect 0.10.1 for the correction", "known_error": "Hydrogen's levels were 0.07 eV from measured ones on average in eight semiconductors; formation energies were 0.5 eV off for Schottky and Frenkel pairs, nearly all in halides, and a like calculation of neutral oxygen vacancies was 0.8 eV off."}, "notes": ["Charges from +1 to −1 were calculated, in a supercell of 48 atoms whose images lie 10.7 Å apart. There, at one mean-value k-point, away from Γ, VASP relaxed twelve defect structures with PBEsol, and then, with r²SCAN, the best at each charge that the defect held. A relaxation stops, often at its first step in the second functional, once it is predicted to gain under 4 meV more in the first or 8 meV in the second, and that gain is counted. One that runs out of steps may have up to 50 meV left. The size correction (after Kumagai and Oba) uses a static permittivity of 19 to 28 by axis.", "H₂ is taken as no richer than at 1000 K and 1 bar, and all else is at 0 K.", "Only the nearest neighbours are listed, so longer bonds may be left out."], "caution": "The crystal's structure or ground state is in some doubt; see the notes after the results.", "values": {"host_band_gap_eV": 1.08, "stable_charges": [1, -1], "transition_levels": [{"charges": "+1/-1", "above_valence_band_eV": 0.88, "below_conduction_band_eV": 0.2}], "formation_energy_with_fermi_level_at_valence_band_top_eV": {"+1": 1.16, "-1": 2.91}, "formation_energy_with_fermi_level_in_mid_gap_eV": 1.7, "growth_for_these_energies": {"favours_the_defect": "most", "chemical_potentials_from_elements_at_0_K_eV": {"H": -0.71}, "in_equilibrium_with": ["H₂ gas at 1000 K and 1 bar"]}}, "structure": {"cell": {"a": 5.334, "b": 6.441, "c": 4.039}, "sites": [["Ru", "2a", 0, 0, 0], ["Te", "4g", 0.2196, 0.3671, 0]], "relaxed_in": "r²SCAN", "starting_structure": "a measured one from the Crystallography Open Database"}, "ground_state": {"method": "r²SCAN", "program": "our DFT code", "energy_above_hull_meV_per_atom": 0, "magnetic_order": "none"}, "notes_on_the_results": {"notes": ["Aligned by the mean electrostatic potential, HSE06's valence-band top lies 0.29 eV below r²SCAN's, and its conduction-band bottom 0.26 eV above r²SCAN's, whose gap is 0.53 eV with the supercell's settings. These values leave out spin–orbit coupling, which narrows the ground state's gap by 0.06 eV. Unless it is said below, a deep level stays put while those edges move, so its depth changes by that edge's shift.", "The level (+1/−1) takes more than one electron at once (negative U), and there the charge 0 lies 0.18 eV higher by a hydrogen-like estimate.", "At a charge of +1, it has 1 Ru at 1.58 Å. At a charge of −1, it has 1 Te at 1.74 Å.", "The remaining notes are on the crystal's structure and ground state.", "Without spin–orbit coupling, a narrow gap in r²SCAN of a compound of Sb, Te, Hg or Tl can be too wide as well as too narrow."]}, "run_times": {"this_property": ["Our DFT code, r²SCAN single point (6 atoms, 72 k-points): 5 s on 4 vCPUs (Intel Xeon 6975P-C).", "Our DFT code, HSE06 single point with band energies (6 atoms, 128 k-points, bands at 5 k-points): 91 s on 16 vCPUs (AMD EPYC).", "Our DFT code, r²SCAN single point with band energies (6 atoms, 180 k-points, bands at 4 k-points): 10 s on 4 vCPUs (Intel Xeon Platinum 8488C).", "Our DFT code, r²SCAN DFPT Γ-point phonons, permittivity and Born charges with their ground state (6 atoms, 160 k-points, further k-points of its own for the field's response): 82 s on 4 vCPUs (AMD EPYC 9R45).", "pydefect, finite-size charge corrections, 12 runs: 3 to 4 s each on 4 vCPUs (AMD EPYC), summing to 39 s.", "Its runs, timed or not, include those on the perfect crystal, and any on an element, but not those behind its hull of competing phases."]}}